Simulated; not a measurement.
{"film": "amorphous In–Ga–Zn oxide (In:Ga:Zn = 1:4:1)", "defect": "a doubly ionised oxygen vacancy", "series": "Oxygen vacancies in whole cells of amorphous In–Ga–Zn oxides, from film to film", "method": "Plane-wave PAW DFT in our DFT code, at the one k-point (¼, ¼, ¼) and at the film's own fixed lattice. r²SCAN found the structures, with the middle of a smooth cutoff at 330 eV in the searches and then at 540 eV. HSE06, DD-PBE0 and HISS are single points at those structures, at 510 eV. DD-PBE0 has 1/ε∞ = 0.294 of exact exchange, by the film's calculated ε∞, and HISS is a double range-separated hybrid. An even number of electrons was relaxed without spin, and then tested for a lower magnetic state in r²SCAN, but not in the hybrids. \"HSE06, relaxed\" has each structure converged again in HSE06. The search alone was at the k-point (½, ½, ½). A site is named by the metals about its O in the perfect film. A vacancy's site is the O's place that is left over when all O are matched to those by the least movement. The vacancy was relaxed at every O, and again with each near O halfway into it. Further starts came from a learned potential, which relaxed nine hard shakes at every O, and annealed the 16 lowest sites for 16 ps at up to 900 K. The neutral vacancy was relaxed at every O and about the lowest ionised forms, with metals drawn together, but had no anneal of its own, which may raise the level. A neutral form counts only if it keeps its electrons, though one that gives them to the conduction band may lie lower. A minimum or a hop wasn't kept if its atoms that move over 0.5 Å (16 or more, for a neutral form) form a chain across the cell, and so join their own images. A glass can relax for good when it's disturbed. So at low or limiting minima the defect was undone and the film relaxed, and any gain of over 0.05 eV was added back there, and at each minimum that is nearer to that film than to the first. That test can miss a gain, so a low site may still owe some of its depth to one. It can also find a gain that a form hadn't taken, which puts that form too high. A vacancy's O was put back in its own place and in other holes, 24 of them for the lowest sites. A minimum's chain across the cell was counted from the first film. But once the search had ended, up to two refused minima of charge +2 were tested further, if they lay over 0.05 eV under the lowest and had no chain as counted from a film that had relaxed for good. Each was kept if it stayed that low after more tests for a gain, and also after allowing for its change against plain vacancies in a cell four times as large. A gain that those tests found was also added back at any kept minimum that is nearer to its film than to every earlier one. The table's energies are r²SCAN single points at 540 eV on the search's structures. An O's lowest minimum may also be one that the search for hops came upon, and the low sites were searched hardest. The cell's lowest were relaxed again at 540 eV. A linear fit of ours, of the hybrids' energies to interatomic distances, then picked any further minima of charge +2 that a hybrid might put under the lowest, and up to three of those were converged too. One was passed over if it lay in another relaxed film, or if its own or a neighbour's undoing showed a gain in r²SCAN, or by that fit one of over half its depth in a hybrid. No value is the fit's. A formation energy has the Fermi level at the same method's conduction edge, with the atoms at rest, counts O from ½O₂ and H from ½H₂, and has Kumagai and Oba's correction for a charge's images, as the mean over the cell's converged structures at that charge. The level is the Fermi level at which the lowest forms that were found at the two charges tie, wherever they lie in the cell. It's counted from that edge, so one in the gap is negative. Lengths, charges and harmonic wavenumbers are r²SCAN's. In, Ga and Zn count as bonded to O within 2.65, 2.35 and 2.5 Å, and to H within 2.45, 2.2 and 2.25. A bond to O is broken or made if it passes that by 0.15 Å on both sides.", "film's_making": "The film is modelled by 8 cubic, periodic and stoichiometric cells of 174 atoms, with no surface and no hydrogen of their own. A learned potential cooled each from a melt, at 10 K/ps from 1,900 to 700 K, at no pressure. r²SCAN relaxed the cells to zero pressure, though a cube keeps a shear stress of about 1 GPa, and aged them: it put a vacancy (neutral, and +2) or a proton at each O, or a hydride beside each metal atom, relaxed, undid that and relaxed again, and kept any form that was over 0.04 eV lower with no O–O or metal–metal bond. A wider search can still find lower ones. A sputtered or ALD film isn't made so, and its structure may differ.", "known_errors": "In six cells of different compositions, r²SCAN's search for the ionised vacancy went on with more starts at every O, about 65% more hops and a longer anneal at 1,000 K, which lowered the lowest site in two, by 0.05 and 0.15 eV (2 and 10% of the long-range barrier). None of those cells was of lowered density. A minimum that is nearer to several relaxed films than to the first takes the greatest of their gains, which may be too much. At the search's own sites every method takes r²SCAN's gain, which the lowest has in about a third of the cells. Some of a site's depth in a hybrid may be a gain of the film's that r²SCAN lacks. The remaining tests were of defects at single sites in such films. Forms in five compositions were relaxed again in cells eight times as large, in r²SCAN at the lower cutoff and with no new search. Some bare vacancies then gave their electrons to the band, and fell by 0.4 to 1.5 eV (30% of r²SCAN's gap or more), so the small cell can hold forms that a film wouldn't. They were all three neutral ones whose filled level lay within 0.3 eV of the conduction edge, three of 13 from there to 0.7, and seven of nine at +1 within 0.6, but none of 13 deeper forms. With electrons kept at the defect, 39 levels moved by 0.05 eV (root mean square; 4% of that gap), and 81 formation energies by 0.06, but 20 others, in which more than five atoms move over 0.5 Å, by 0.18 (15%). At the same structures, 16 r²SCAN levels differed in VASP by 0.04 eV, and 40 formation energies by 0.07 (root mean squares; 3 and 5% of the gap). From each method's conduction edge, 29 levels lay on average 0.57 eV higher in r²SCAN than in the RPA with G₀W₀'s edge, and 0.40 higher in HSE06 (19 and 14% of G₀W₀'s gap). DD-PBE0's and HISS's differed from the RPA's by 2 and 5% of it (root mean squares), though their gaps are 17% wider.", "lab_check": "We found no measured thermodynamic level or formation energy of this defect in an amorphous film, so those and their trends with composition are unchecked. In crystalline ZnO, each method makes the vacancy deep, with no stable +1 charge, as is observed. Its filled level's depth there was 32% (1.0 eV) less than its absorption peak's energy in HSE06, which misses our bar of 0.8 eV, and 9 to 11% less in DD-PBE0 and HISS. With no bar set, 53 neutral vacancies' filled levels in amorphous InGaZnO₄ were compared with the mean optical depths of states in two sorts of transistor, which were put down to vacancies only by comparison with DFT. On average HSE06's were 17 and 31% too shallow, DD-PBE0's 36 and 13% too deep, and HISS's within 15%. HSE06's gap of amorphous InGaZnO₄ is 21% under measured ones, and DD-PBE0's and HISS's are 8 to 9% over.", "cell": {"name": "cell 3", "atoms": "In12 Ga48 Zn12 O102", "side_Å": 12.95, "film's_density_g/cm³": 5.53, "defects_per_cm³": "5e+20"}, "table_in_r²SCAN": {"columns": "the O that was taken out and its metals; after a plain relaxation, the O whose place is vacant, the furthest move of an atom in Å and the energy; and the energy of the lowest minimum that was found with the first O's place vacant. Energies are in eV, over the table's lowest.", "rows": ["72 Ga3 72 1.2 1.72 1.63", "73 InGaZn2 73 0.8 1.53 1.03", "74 InGaZn 74 0.6 2.08 1.82", "75 InGa2 75 1.4 2.36 2.36", "76 Ga2Zn2 134 1.8 0.68 2.10", "77 Ga3 156 1.7 0.30 0.44", "78 InGa2 78 1.1 2.63 2.63", "79 InGaZn2 79 0.9 1.59 1.59", "80 Ga3Zn 80 1.3 1.38 1.34", "81 InGa3 81 1.4 0.23 0.16", "82 InZn2 82 0.6 2.38 1.93", "83 InGa2 83 0.5 2.82 2.82", "84 Ga3 84 0.8 1.15 0.64", "85 InGa2 85 0.7 0.94 0.48", "86 Ga3 86 1.2 1.37 1.37", "87 InGaZn2 87 0.6 0.53 0.53", "88 Ga3 88 1.1 1.81 1.16", "89 In2Ga 89 1.2 2.94 2.82", "90 InGa2 90 0.7 1.66 1.54", "91 InGa2 91 1.0 1.44 1.44", "92 Ga2Zn 92 0.9 2.77 2.27", "93 Ga3 93 1.0 3.31 2.53", "94 InGaZn 94 0.6 2.98 2.32", "95 Ga3Zn 95 1.1 2.63 1.45", "96 Ga3Zn 96 0.7 0.95 0.63", "97 In2Ga 97 0.9 1.50 1.29", "98 In2GaZn 98 0.6 2.07 1.57", "99 Ga3 99 1.1 2.52 2.42", "100 Ga2Zn 100 1.0 2.08 2.08", "101 Ga3 101 0.8 2.47 2.47", "102 InGaZn 102 0.9 1.52 0.77", "103 Ga3 103 1.0 2.28 2.28", "104 Ga3 104 0.5 2.86 2.61", "105 Ga3 105 1.6 2.22 2.08", "106 InGa2 106 0.7 2.85 2.85", "107 Ga3 107 1.2 2.49 1.97", "108 Ga2Zn 108 0.8 0.93 0.32", "109 InGaZn 109 1.2 1.00 1.00", "110 Ga2Zn2 110 1.1 2.39 1.97", "111 Ga2Zn 111 0.9 1.17 0.00", "112 InGa2 112 1.2 0.55 0.55", "113 Ga3 113 0.8 3.20 3.20", "114 Ga2Zn 114 1.4 1.46 1.03", "115 In2Ga 115 0.7 1.28 1.24", "116 Ga3 116 0.7 0.66 0.44", "117 In2Ga2 117 0.7 1.07 0.89", "118 Ga2Zn 118 1.1 1.02 1.02", "119 Ga3 119 1.2 1.94 1.09", "120 InGa2 120 1.1 1.25 0.91", "121 In2GaZn 121 1.2 1.19 1.01", "122 InGaZn 122 0.7 1.77 1.77", "123 InGa2Zn 123 1.2 1.16 1.16", "124 InGa2Zn 124 0.8 2.30 2.30", "125 InGa2 112 2.1 0.55 1.99", "126 Ga2Zn 126 1.3 2.41 1.89", "127 InGa2 127 1.3 2.20 1.91", "128 InGa2 128 1.8 1.56 1.18", "129 InGa3 129 1.3 2.09 1.61", "130 InGa2 130 0.9 1.46 1.46", "131 Ga2Zn 131 1.1 1.84 1.84", "132 GaZn2 134 2.4 0.85 0.99", "133 In2Ga 133 0.6 1.62 1.62", "134 InGaZn 134 0.7 0.85 0.55", "135 InGa2Zn 135 1.1 2.12 2.12", "136 Ga2Zn 136 0.9 1.49 1.49", "137 InGa2 164 1.6 0.86 0.64", "138 In2Ga2 121 1.5 1.19 1.69", "139 Ga3 139 0.5 1.70 0.89", "140 InGa2 140 1.0 3.46 3.46", "141 Ga2Zn 98 2.8 2.16 2.94", "142 InGa2 142 0.9 2.71 2.71", "143 InGa2 143 0.9 1.84 1.84", "144 Ga2Zn 144 1.6 2.95 2.95", "145 InGa2 145 1.3 1.55 1.55", "146 In2Ga 146 0.8 1.91 1.91", "147 InGa2Zn 134 1.5 0.68 0.76", "148 Ga2Zn 148 1.0 1.80 1.80", "149 Ga3 149 0.6 1.57 1.49", "150 GaZn2 150 0.8 1.10 1.01", "151 In2Ga2 151 0.4 2.14 0.88", "152 GaZn2 152 0.8 2.00 1.63", "153 Ga3 153 1.4 1.98 1.98", "154 Ga2Zn 154 0.7 2.80 2.80", "155 InGa2 98 1.6 2.16 3.62", "156 Ga3 156 1.1 0.30 0.21", "157 InGa2 157 1.3 2.24 2.16", "158 InGa2 158 0.8 2.29 2.29", "159 InGaZn 159 0.9 2.10 2.10", "160 Ga2Zn 160 0.7 2.63 2.63", "161 InGa2 161 0.9 1.58 1.43", "162 Ga3 162 0.9 1.54 1.21", "163 InGa2 163 1.2 0.75 0.71", "164 InGa2 164 1.2 0.86 0.82", "165 Ga2Zn 165 1.4 1.13 0.92", "166 Ga2Zn 166 1.5 1.70 1.24", "167 Ga3 134 1.9 0.62 1.96", "168 InGa2 81 1.4 0.23 0.24", "169 Ga2Zn 169 1.1 2.06 2.06", "170 Ga3 170 0.7 0.94 0.94", "171 InGa2 171 0.7 3.21 3.21", "172 InGa2 172 0.8 1.43 1.43", "173 Ga3 173 1.1 1.88 1.00"], "after_a_plain_relaxation": {"mean_eV": 1.73, "standard_deviation_eV": 0.76, "mean_by_metals_eV": {"InGaZn2": "1.22 at 3 sites", "GaZn2": "1.32 at 3 sites", "In2Ga2": "1.47 at 3 sites", "InGa2Zn": "1.57 at 4 sites", "Ga3Zn": "1.65 at 3 sites", "InGa2": "1.76 at 27 sites", "InGaZn": "1.76 at 7 sites", "Ga3": "1.77 at 23 sites", "In2Ga": "1.85 at 5 sites", "Ga2Zn": "1.91 at 17 sites"}}}, "cell's_gap_eV": {"r²SCAN": 1.98, "HSE06": 3.14, "DD-PBE0": 4.28, "HISS": 4.07, "HSE06, relaxed": 3.17}, "lowest_at_charge_+2": [{"site": "O 111 (Ga2Zn)", "its_metals_in_the_perfect_film_(and_how_many_O_each_has)": "Ga at 1.86 Å (5 O), Ga at 1.88 Å (5 O), Zn at 2.08 Å (5 O)", "film's_change": {"furthest_move": "O by 1.53 Å", "move_over_0.5_Å": "13 O, 4 Ga and 3 Zn", "bonds_broken": "3 In–O, 8 Ga–O and 2 Zn–O", "bonds_made": "2 In–O, 10 Ga–O and 4 Zn–O"}, "atoms_within_3.5_Å_xyz": "O 0.54 1.35 0.03; Ga -1.18 0.88 0.48; O -1.50 -0.45 -0.86; Zn 1.92 0.36 1.13; O 0.71 -0.76 2.19; O 1.12 -2.15 -0.47; Ga -0.65 -2.06 -1.20; Ga 1.08 1.75 -1.67; O -1.93 -0.25 1.85; Ga -0.81 -1.74 2.02; Ga 2.23 -1.09 -1.52; O 1.53 0.23 -2.61; O -1.14 -2.80 0.57; O -2.51 1.89 -0.41; O 3.21 -0.02 -0.41; O -1.41 2.64 1.78", "formation_energy_eV": {"r²SCAN": 2.74, "HSE06": 2.95, "DD-PBE0": 3.94, "HISS": 3.94, "HSE06, relaxed": 3.01}}, {"site": "O 111 (Ga2Zn)", "its_metals_in_the_perfect_film_(and_how_many_O_each_has)": "Ga at 1.86 Å (5 O), Ga at 1.88 Å (5 O), Zn at 2.08 Å (5 O)", "film's_change": {"furthest_move": "O by 1.56 Å", "move_over_0.5_Å": "13 O, 4 Ga and 2 Zn", "bonds_broken": "3 In–O, 8 Ga–O and 1 Zn–O", "bonds_made": "2 In–O, 10 Ga–O and 3 Zn–O"}, "atoms_within_3.5_Å_xyz": "O 0.55 1.41 0.04; Ga -1.16 0.92 0.43; O -1.47 -0.41 -0.87; Zn 1.93 0.41 1.14; O 0.72 -0.70 2.22; O 1.11 -2.13 -0.44; Ga -0.65 -2.04 -1.19; Ga 1.06 1.78 -1.69; O -1.87 -0.12 1.94; Ga -0.79 -1.69 2.04; Ga 2.23 -1.08 -1.50; O -1.21 -2.69 0.58; O 1.53 0.24 -2.59; O -2.49 1.93 -0.43; O 3.22 0.02 -0.41", "formation_energy_eV": {"r²SCAN": 2.74, "HSE06": 2.96, "DD-PBE0": 3.95, "HISS": 3.95, "HSE06, relaxed": 3.01}}], "lowest_at_charge_0,_from_222_starts": [{"site": "O 128 (InGa2)", "trapped_electrons": {"of_the_highest_filled_level": "In with 3 O has 17% (and gains 0.66 e), Ga with 3 O has 16% (and gains 0.54 e)", "closest_of_those_metals": "In–Ga at 2.59 Å, against 3.55 in the perfect film"}, "film's_change": {"furthest_move": "Ga by 1.51 Å", "move_over_0.5_Å": "1 Ga, 1 In and 1 Zn", "bonds_made": "2 Ga–O and 1 Zn–O"}, "atoms_within_3.5_Å_xyz": "In -0.19 0.16 1.49; Ga 1.62 0.32 -0.36; O 0.92 0.65 -2.06; O -2.16 1.04 1.37; O 2.39 -1.41 -0.14; O -0.09 -1.67 2.44; O -1.46 2.15 -1.45; Zn -2.81 1.01 -0.40; Ga -0.69 1.33 -2.95; O 3.17 1.34 -0.10; O -0.10 1.65 3.04; Ga 1.79 -2.76 -1.17", "formation_energy_eV": {"r²SCAN": 2.85, "HSE06": 2.65, "DD-PBE0": 2.74, "HISS": 3.06, "HSE06, relaxed": 2.66}}, {"site": "O 128 (InGa2)", "trapped_electrons": {"of_the_highest_filled_level": "Ga with 3 O has 18% (and gains 0.60 e), In with 3 O has 16% (and gains 0.60 e)", "closest_of_those_metals": "Ga–In at 2.63 Å, against 3.58 in the perfect film"}, "film's_change": {"furthest_move": "Ga by 1.14 Å", "move_over_0.5_Å": "1 Ga, 1 In and 2 O", "bonds_broken": "2 Ga–O", "bonds_made": "2 Ga–O"}, "atoms_within_3.5_Å_xyz": "In -0.44 -0.02 1.30; Ga -0.61 0.41 -1.29; O 1.08 0.62 -2.06; O -1.56 2.02 -1.23; O 2.47 -1.48 -0.15; O 0.01 -1.68 2.39; Ga 2.63 -0.05 -1.29; O -2.37 1.03 1.47; O 0.01 1.70 2.54; O -1.50 -0.68 -2.62; Zn -3.19 1.12 -0.20", "formation_energy_eV": {"r²SCAN": 3.17, "HSE06": 2.92, "DD-PBE0": 2.98, "HISS": 3.26, "HSE06, relaxed": 2.92}}], "level_(+2/0)_from_the_conduction_edge_eV": {"r²SCAN": 0.06, "HSE06": -0.15, "DD-PBE0": -0.6, "HISS": -0.44, "HSE06, relaxed": -0.17}, "methods_agree_on_its_sign": false, "notes": ["The defect was undone at 52 minima of charge +2, and the film gained under 0.05 eV at each."], "run_times": ["rough r²SCAN relaxations of a search, in our DFT code, 129 runs (173 to 174 atoms): 87 to 4,009 s each on 4 vCPUs (AMD EPYC, Intel Xeon).", "relaxations with a learned potential, and not DFT, 2 runs (173 atoms): 93 to 115 s each on one shared H100.", "anneals by molecular dynamics, and relaxations with a learned potential, and not DFT, 2 runs (173 atoms): 265 to 326 s each on one shared H100.", "r²SCAN single points at the search's sites, with the search for lower states, in our DFT code, 7 runs (173 atoms): 56 to 128 s each on one H100.", "r²SCAN relaxation and single point, in our DFT code, 11 runs (173 to 174 atoms): 193 to 817 s each on 8 vCPUs (AMD EPYC, Intel Xeon).", "single points in HSE06, DD-PBE0, HISS, with the search for lower states, in our DFT code, 3 runs (173 to 174 atoms): 748 to 1,830 s each on 16 vCPUs (AMD EPYC, Intel Xeon).", "HSE06 relaxation and single point, in our DFT code, 3 runs (173 to 174 atoms): 477 to 585 s each on 16 vCPUs (AMD EPYC, Intel Xeon).", "single points in r²SCAN, HSE06, DD-PBE0, HISS, with the search for lower states, in our DFT code (174 atoms): 3,505 s on 32 vCPUs (Intel Xeon).", "single points in HSE06, with the search for lower states, in our DFT code (174 atoms): 40 s on one H100.", "single points in HSE06, DD-PBE0, HISS, with the search for lower states, in our DFT code, 19 runs (173 atoms): 42 to 52 s each on one H100.", "HSE06 relaxation and single point, in our DFT code, 8 runs (173 atoms): 23 to 31 s each on one H100.", "the whole cell's rough r²SCAN force constants, by finite differences, in our DFT code, 18 runs (173 atoms): 129 to 182 s each on one H100.", "r²SCAN saddle search and single point, in our DFT code, 11 runs (173 atoms): 190 to 895 s each on 8 vCPUs (AMD EPYC, Intel Xeon).", "HSE06 saddle search and single point, in our DFT code, 10 runs (173 atoms): 29 to 42 s each on one H100.", "the molecule O₂ in each method, in our DFT code (2 atoms): 68 s on one H200."]}